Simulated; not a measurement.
{"formula": "La5Al2Sb", "space_group": "I4/mcm", "property": "a calculation that gave no result", "of": {"calculation": "magnetocrystalline anisotropy", "settings": {"functional": "r2SCAN", "self-consistent": false}}, "method": {"name": "magnetocrystalline anisotropy, for the crystal as relaxed in r²SCAN", "program": "dft"}, "notes": ["The remaining notes are on the crystal's structure and ground state.", "r²SCAN can give a metal moments that are too large, or that the real one lacks, and can choose the wrong order."], "structure": {"cell": {"a": 8.464, "c": 14.126}, "sites": [["La", "4c", 0, 0, 0], ["La", "16l", 0.1726, 0.6726, 0.1485], ["Al", "8h", 0.384, 0.884, 0], ["Sb", "4a", 0, 0, 0.25]], "relaxed_in": "r²SCAN", "starting_structure": "a calculated one from the Alexandria database"}, "ground_state": {"method": "r²SCAN", "program": "dft", "energy_above_hull_meV_per_atom": 27, "magnetic_order": "ferromagnetic"}, "notes_on_the_results": {"notes": ["The anisotropy is not settled, since the spins' response to spin–orbit coupling could not be solved."]}, "run_times": {"this_calculation": ["r²SCAN single point with force-theorem magnetic anisotropy, stopped by an error (16 atoms, 75 k-points, spin-polarised): 71 s on 16 vCPUs (AMD EPYC)."]}}